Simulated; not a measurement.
{"formula": "MgCdSe2", "space_group": "Pmc2_1", "property": "phonon spectrum", "method": {"name": "harmonic phonons by finite displacements in r²SCAN+rVV10", "program": "The DFT code for the forces and phonopy 4.13 for the interpolation, with our own scripts for the force constants and sums", "known_error": "In our tests of r²SCAN on insulators without moments, the highest optical frequency at Γ, without any longitudinal shift, was typically 1.3% from the measured one (91 crystals) and the entropy at 298 K 1.2% (62), with nine in ten within about 6 and 4%, but one soft polar mode was 30% too low."}, "notes": ["The force constants are from frozen waves at 8 distinct wavevectors, on a superlattice that is at least 8 Å across.", "The LO–TO splitting is from Born charges and ε∞ found by perturbation theory with r²SCAN.", "The optical frequencies at Γ are without the shift of the longitudinal modes.", "On a superlattice under 10 Å across the displacements may be off by 5% or more, since it has few of the long waves on which they rest.", "The sums over the modes are given whether or not the crystal survives to each temperature, and leave out anharmonicity and thermal expansion.", "An instability between the calculated wavevectors could be missed, as could a weak one to a uniform strain.", "The Debye temperature is that of a Debye spectrum with the same mean frequency, and can lie far from the usual one, which rests on the sound waves.", "The dispersion's lines are in the reciprocal axes of the conventional cell, and run from Γ up to the wave that doubles the primitive cell. A point with * is interpolated, which is least sure for the lowest branches, and can make a real mode imaginary. At ζ = 0 the longitudinal modes have their shift for that direction. On a superlattice under 10 Å across, a low mode with * can be off by half or more, as one was in our test of HfVGe.", "Wavevectors q are in the reciprocal axes of the conventional cell.", "The remaining notes are on the crystal's structure and ground state.", "The gap in r²SCAN+rVV10 is typically 20 to 30% too narrow, by our tests."], "structure": {"cell": {"a": 4.265, "b": 7.364, "c": 6.928}, "sites": [["Mg", "2a", 0, 0.1665, 0], ["Cd", "2b", 0.5, 0.3317, 0.4983], ["Se", "2a", 0, 0.1594, 0.6297], ["Se", "2b", 0.5, 0.3269, 0.1157]], "relaxed_in": "r²SCAN+rVV10", "starting_structure": "a calculated one from the Alexandria database"}, "values": {"has_imaginary_modes": false, "highest_frequency_cm-1": 325, "optical_frequencies_at_gamma_cm-1": [34, 41, 52, 59, 62, 80, 130, 156, 158, 169, 171, 174, 176, 181, 184, 277, 279, 281, 281, 284, 292], "highest_longitudinal_frequency_at_gamma_cm-1": 325, "frequencies_at_zone_boundary_cm-1": {"q = (0, 1/2, 0)": [31, 31, 35, 41, 56, 61, 69, 74, 89, 102, 146, 155, 172, 172, 173, 178, 184, 198, 276, 277, 279, 281, 288, 324], "q = (0, 0, 1/2)": [32, 32, 32, 32, 51, 51, 58, 58, 102, 102, 154, 154, 172, 172, 180, 180, 187, 187, 280, 280, 283, 283, 306, 306], "q = (1/2, 1/2, 0)": [35, 45, 47, 53, 63, 65, 81, 93, 133, 144, 162, 165, 170, 172, 178, 180, 186, 190, 273, 274, 278, 282, 285, 298], "q = (1/2, 1/2, 1/2)": [40, 40, 50, 50, 52, 52, 70, 70, 153, 153, 161, 161, 178, 178, 181, 181, 182, 182, 270, 270, 289, 289, 294, 294], "q = (0, 1/2, 1/2)": [40, 40, 50, 50, 59, 59, 65, 65, 110, 110, 134, 134, 172, 172, 180, 180, 192, 192, 279, 279, 282, 282, 308, 308], "q = (1/2, 0, 1/2)": [40, 40, 55, 55, 63, 63, 86, 86, 147, 147, 155, 155, 175, 175, 178, 178, 190, 190, 272, 272, 287, 287, 290, 290], "q = (1/2, 0, 0)": [49, 52, 63, 69, 70, 72, 85, 93, 129, 135, 161, 164, 166, 167, 176, 178, 189, 195, 272, 276, 277, 280, 283, 293]}, "dispersion_cm-1": {"(ζ, 0, 0)": {"ζ = 0": [0, 0, 0, 34, 41, 52, 60, 62, 80, 130, 156, 158, 169, 171, 176, 181, 184, 190, 277, 279, 281, 284, 292, 312], "ζ = 1/8*": [14, 17, 34, 46, 46, 61, 70, 71, 82, 130, 156, 156, 168, 171, 178, 180, 184, 192, 276, 277, 280, 284, 290, 311], "ζ = 1/4*": [30, 33, 49, 61, 63, 64, 80, 92, 99, 135, 151, 155, 169, 169, 178, 178, 185, 195, 273, 275, 277, 284, 287, 306], "ζ = 3/8*": [44, 45, 58, 66, 70, 73, 83, 96, 118, 143, 150, 159, 168, 174, 174, 177, 188, 196, 272, 274, 277, 281, 285, 299], "ζ = 1/2": [49, 52, 63, 69, 70, 72, 85, 93, 129, 135, 161, 164, 166, 167, 176, 178, 189, 195, 272, 276, 277, 280, 283, 293]}, "(0, ζ, 0)": {"ζ = 0": [0, 0, 0, 34, 41, 52, 59, 62, 80, 132, 157, 158, 169, 171, 174, 181, 183, 191, 277, 279, 281, 281, 286, 325], "ζ = 1/8*": [9, 10, 23, 35, 45, 53, 59, 61, 82, 128, 153, 162, 169, 171, 174, 181, 183, 192, 277, 279, 280, 281, 285, 324], "ζ = 1/4*": [19, 19, 35, 45, 52, 54, 59, 60, 84, 120, 149, 162, 168, 171, 174, 181, 183, 195, 277, 279, 280, 281, 286, 324], "ζ = 3/8*": [26, 28, 34, 46, 55, 61, 63, 67, 87, 109, 147, 157, 171, 172, 173, 179, 184, 197, 276, 278, 279, 281, 287, 324], "ζ = 1/2": [31, 31, 35, 41, 56, 61, 69, 74, 89, 102, 146, 155, 172, 172, 173, 178, 184, 198, 276, 277, 279, 281, 288, 324]}, "(0, 0, ζ)": {"ζ = 0": [0, 0, 0, 34, 41, 52, 59, 62, 82, 130, 156, 162, 169, 171, 174, 176, 184, 194, 278, 281, 281, 284, 292, 314], "ζ = 1/8*": [10, 10, 26, 35, 40, 53, 59, 60, 80, 131, 154, 161, 171, 172, 174, 176, 185, 193, 279, 281, 281, 285, 293, 314], "ζ = 1/4*": [19, 19, 35, 38, 49, 54, 54, 59, 75, 130, 150, 159, 172, 173, 176, 177, 186, 191, 280, 280, 281, 285, 296, 312], "ζ = 3/8*": [27, 27, 35, 36, 50, 56, 56, 59, 83, 120, 151, 157, 172, 173, 178, 179, 186, 189, 280, 280, 282, 285, 301, 310], "ζ = 1/2": [32, 32, 32, 32, 51, 51, 58, 58, 102, 102, 154, 154, 172, 172, 180, 180, 187, 187, 280, 280, 283, 283, 306, 306]}}, "density_of_states": {"bin_width_cm-1": 20, "percent_of_modes": [0, 6, 14, 9, 5, 2, 4, 8, 16, 11, 0, 0, 0, 9, 14, 3, 0]}, "mean_frequency_cm-1": 158, "mean_frequency_by_element_cm-1": {"Mg": 249, "Cd": 100, "Se": 141}, "debye_temperature_of_the_mean_frequency_K": 303, "widest_gap_cm-1": 72, "branch_groups": [{"branches": 18, "range_cm-1": [0, 198], "kinetic_energy_percent": {"Se": 61, "Cd": 33}}, {"branches": 6, "range_cm-1": [270, 325], "kinetic_energy_percent": {"Mg": 82, "Se": 18}}], "zero_point_energy_meV_per_atom": 29.3, "vibrational_free_energy_meV_per_atom": {"50 K": 28, "100 K": 22, "200 K": -1, "298 K": -35, "600 K": -182, "1000 K": -437}, "vibrational_entropy_J_per_K_mol_atoms": {"50 K": 6.5, "100 K": 15.3, "200 K": 28.7, "298 K": 37.8, "600 K": 54.7, "1000 K": 67.3}, "isochoric_heat_capacity_J_per_K_mol_atoms": {"50 K": 9.1, "100 K": 16.3, "200 K": 21.9, "298 K": 23.5, "600 K": 24.6, "1000 K": 24.8}, "isochoric_specific_heat_at_298_K_J_per_g_K": 0.318, "mean_on_site_force_constant_N_per_m": {"Mg": 98, "Cd": 90, "Se": 115}, "rms_displacement_along_one_axis_at_298_K_Å": {"Mg": 0.138, "Cd": 0.148, "Se": 0.13}, "rms_displacement_along_one_axis_at_0_K_Å": {"Mg": 0.062, "Cd": 0.048, "Se": 0.047}, "rms_displacement_by_axis_at_298_K_Å": {"Mg": {"a": 0.136, "b": 0.138, "c": 0.14}, "Cd": {"a": 0.144, "b": 0.149, "c": 0.15}, "Se": {"a": 0.127, "b": 0.132, "c": 0.131}}}, "ground_state": {"method": "r²SCAN+rVV10", "program": "dft", "energy_above_hull_meV_per_atom": 12, "magnetic_order": "none"}, "notes_on_the_results": {"notes": ["The zone's boundary is listed only where a wave doubles the cell. The softest mode there has 58% of its kinetic energy on Cd and 40% on Se, and moves the atoms mostly along a. Cd moves furthest."]}, "run_times": {"this_property": ["r²SCAN+rVV10 single point (8 atoms, 128 k-points): 28 s on 4 vCPUs (AMD EPYC).", "r²SCAN+rVV10 single point, 64 runs: from 11 s (8 atoms, 128 k-points) to 42 s (16 atoms, 64 k-points) on 16 vCPUs, summing to 20 min.", "r²SCAN DFPT permittivity and Born charges with their ground state (8 atoms, 72 k-points, 200-point k-mesh for the density and further k-points of its own for the field's response): 36 s on 16 vCPUs (AMD EPYC).", "phonopy, phonon spectrum and thermal properties from given force constants (8 atoms): 2 s on 4 vCPUs (AMD EPYC).", "phonopy, phonon density of states from given force constants (8 atoms): 2 s on 4 vCPUs (AMD EPYC).", "phonopy, phonon dispersion from given force constants (8 atoms): 2 s on 4 vCPUs (AMD EPYC).", "Together these used 5.5 vCPU-hours."]}}